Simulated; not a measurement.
{"formula": "MoMnPd4", "space_group": "P4/mmm", "property": "plasma frequency and Fermi velocity", "method": {"name": "r²SCAN", "program": "The DFT code and BoltzTraP2 26.3.1", "known_error": "In our tests on 28 metals, its plasma frequencies missed the measured ones by 13% in the median and were mostly too high, most of all in the magnets Fe and FeSn, at 1.7 and 2.6 times the measured."}, "notes": ["BoltzTraP2 interpolated the bands from 1872 irreducible k-points. The sums over the Fermi surface are at 300 K, without spin–orbit coupling. The plasma frequency is Drude's, unscreened. All electrons are taken to have one mean free path λ, which isn't calculated. Correlations that make electrons heavier are left out.", "These are the figures of the magnetic order that is given, and can change much with that order.", "The remaining notes are on the crystal's structure and ground state.", "r²SCAN can give a metal moments that are too large, or that the real one lacks, and can choose the wrong order."], "structure": {"cell": {"a": 2.772, "c": 11.565}, "sites": [["Mo", "1a", 0, 0, 0], ["Mn", "1d", 0.5, 0.5, 0.5], ["Pd", "2g", 0, 0, 0.3425], ["Pd", "2h", 0.5, 0.5, 0.1655]], "relaxed_in": "r²SCAN", "starting_structure": "a calculated one from the Alexandria database"}, "values": {"plasma_frequency_eV": 4.37, "rms_fermi_velocity_1e5_m_per_s": 5.17, "resistivity_times_mean_free_path_1e-16_ohm_m2": 14.8, "lowest_plasma_frequency_eV": 2.59, "highest_plasma_frequency_eV": 5.03, "resistivity_times_mean_free_path_along_best_axis_1e-16_ohm_m2": 11.7, "resistivity_times_mean_free_path_along_worst_axis_1e-16_ohm_m2": 31.8}, "ground_state": {"method": "r²SCAN", "program": "dft", "energy_above_hull_meV_per_atom": 16, "magnetic_order": "antiferromagnetic"}, "notes_on_the_results": {"notes": ["The plasma frequency is 5.03 eV in the ab plane and 2.59 along c, with a root mean square of 4.37. On their own k-mesh, these sums have 0.41 states per eV and atom at the Fermi level.", "The resistivity times λ is 11.7 × 10⁻¹⁶ Ω m² in the ab plane and 31.8 along c, with a harmonic mean of 14.8."]}, "run_times": {"this_property": ["r²SCAN single point with band energies, 14 runs (12 atoms, 675 k-points, spin-polarised): from 24 s (bands at 51 k-points) to 61 s (bands at 320 k-points) on 16 vCPUs (AMD EPYC), summing to 9.6 min.", "BoltzTraP2, band interpolation and Boltzmann transport, 5 runs (12 atoms): from 8 s (22 bands, 51 irreducible k-points) to 43 s (22 bands, 1,872 irreducible k-points) on 4 vCPUs (AMD EPYC), summing to 89 s.", "Together these used 2.7 vCPU-hours."]}}